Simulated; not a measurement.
{"formula": "Gd5AgS8", "space_group": "I-4", "property": "Bader charges", "method": {"name": "r²SCAN, with Bader's analysis of the density", "program": "our DFT code", "known_error": "In our tests on over 100 crystals, our DFT code's and VASP's mean charges of an element differed by 0.01 e in the median, and by about 0.3 e at most, in perchlorates, where our DFT code's match a calculation with all the electrons."}, "notes": ["A Bader charge is not an oxidation state: in a salt it's usually smaller, and in an alloy it also counts how the atoms share the space.", "Our own script averages the atoms' charges, and gives any maximum of the density on a bond between two like atoms of a non-metal or metalloid to those atoms.", "The remaining notes are on the crystal's structure and ground state.", "The gap in r²SCAN is typically 20 to 30% too narrow, by our tests.", "r²SCAN can choose the wrong magnetic order, or give one to a crystal that really has none."], "caution": "The crystal's structure or ground state is in some doubt; see the notes after the results.", "values": {"mean_charges_e": {"Ag": 0.5, "Gd": 1.92, "S": -1.26}, "mean_basin_volumes_Å3": {"Ag": 18.6, "Gd": 16.2, "S": 24.7}}, "structure": {"cell": {"a": 8.392, "c": 8.44}, "sites": [["Ag", "2a", 0, 0, 0], ["Gd", "2c", 0, 0.5, 0.25], ["Gd", "8g", 0.1345, 0.2521, 0.632], ["S", "8g", 0.0679, 0.3197, 0.949], ["S", "8g", 0.0739, 0.1862, 0.3184]], "relaxed_in": "r²SCAN", "starting_structure": "a calculated one from the Materials Project"}, "ground_state": {"method": "r²SCAN", "program": "our DFT code", "energy_above_hull_meV_per_atom": 27, "magnetic_order": "ferrimagnetic", "kind_of_order_is_decided_in_this_method": false}, "notes_on_the_results": {"notes": ["The remaining notes are on the crystal's structure and ground state.", "The magnetic order is undecided, since most of the net moment is that of Gd spins, alone or in chains or layers, on which the other spins' couplings largely cancel, and no order was obtained that differs only in that these alternate."]}, "run_times": {"this_property": ["Our DFT code, r²SCAN single point with Bader charges (14 atoms, 6×6×6 k-mesh, spin-polarised): 2.2 min on 16 vCPUs (Intel Xeon)."]}}